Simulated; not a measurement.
{"formula": "ScMnGe", "space_group": "P-62m", "property": "magnetic moments under pressure", "method": {"name": "r²SCAN, from cells of slightly less and more volume with the shape and atoms relaxed, at 0 K", "program": "dft", "known_error": "In our tests of r²SCAN on three strongly magnetic metals, the net moment's fall with pressure was within 12% of the measured one in two of them, but three times too small in YFe₂, and in 29 crystals whose d ln m/d ln V was 1 or more, another meta-GGA found no magnetic order in half, and typically differed by a factor of two in the rest."}, "notes": ["r²SCAN can give V, Cr or Mn moments that are too large, or that the real metal lacks, and may then make it far too soft. In one test, on ten metals in which a third or more of the atoms were of those elements and had at least 1 μB, three bulk moduli were 24 to 43% below the measured ones, and the rest within 18%.", "The remaining notes are on the crystal's structure and ground state.", "r²SCAN can give a metal moments that are too large, or that the real one lacks, and can choose the wrong order.", "r²SCAN's large moments on Mn made several metals' volumes over 5% too large in our tests."], "caution": "The crystal's structure or ground state is in some doubt; see the notes after the results.", "structure": {"cell": {"a": 6.725, "c": 3.966}, "sites": [["Sc", "3f", 0.4185, 0, 0], ["Mn", "3g", 0.7583, 0, 0.5], ["Ge", "1a", 0, 0, 0], ["Ge", "2d", "1/3", "2/3", 0.5]], "relaxed_in": "r²SCAN", "starting_structure": "a calculated one from the Materials Project"}, "values": {"log_moment_slope_with_log_volume": 0.75, "hydrostatic_bulk_modulus_GPa": 92.1}, "ground_state": {"method": "r²SCAN", "program": "dft", "energy_above_hull_meV_per_atom": 0, "magnetic_order": "antiferromagnetic"}, "notes_on_the_results": {"notes": ["With 2% less and more volume (steps of 0.02 in ln V), and the shape and atoms relaxed, in the same magnetic order, the pressure changes by +1.92 and −1.76 GPa, which is a bulk modulus of 92.1 GPa. Each 1% of volume changes a by 0.37% and c by 0.27%.", "The integral of the spin density's size, which is 1.41 μB per atom, changes by −1.52% when squeezed and by +1.47% when stretched, so d ln m/d ln V is 0.75.", "The remaining notes are on the crystal's structure and ground state.", "In its magnetic order, a distortion strains the crystal by up to 0.4% and shifts atoms by up to 0.03 Å, which is averaged out in the structure that is given."]}, "run_times": {"this_property": ["r²SCAN relaxation in a fixed cell, 7 runs (18 atoms, 270 k-points, spin-polarised): from 68 s (3 steps) to 2.8 min (4 steps) on 16 vCPUs (AMD EPYC), summing to 14 min."]}}